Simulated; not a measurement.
{"formula": "AgMnInTe3", "space_group": "Cm", "property": "surface energy and band edges", "of": {"face": "(2 0 -1)", "terminations": ["half a plane of Ag, with Te at 0.44 Å beneath it as cut", "half a plane of Ag, with Te at 1.40 Å beneath it as cut"]}, "method": {"name": "r²SCAN+rVV10 on a slab", "program": "dft"}, "notes": ["The cut leaves half of one plane on each side, and a face that ends in a whole plane can have very different values.", "The cut breaks 5.9 Ag–Te (2.76 to 2.79 Å) and 3.0 Mn–Te (2.74 Å) bonds per nm², for the two new faces together.", "The slab's two sides differ, so its energy and stress are their means, and any pair of numbers is in the order of the terminations.", "The slab is bare and stoichiometric. A learned potential (PET-OMat) chose its cut.", "The values leave out spin–orbit coupling.", "The remaining notes are on the crystal's structure and ground state.", "Without a U, the gap in r²SCAN+rVV10 of a compound with moments on an open d shell can be several times too narrow.", "r²SCAN+rVV10 can choose the wrong magnetic order, or give one to a crystal that really has none."], "caution": "Some of these results are doubtful; see the notes after them.", "structure": {"cell": {"a": 14.939, "b": 4.511, "c": 6.404, "beta": 115.21}, "sites": [["Ag", "2a", 0, 0, 0], ["Mn", "2a", 0.3362, 0, 0.3369], ["In", "2a", 0.6657, 0, 0.6827], ["Te", "2a", 0.17, 0, 0.4168], ["Te", "2a", 0.4946, 0, 0.7472], ["Te", "2a", 0.8357, 0, 0.1008]], "relaxed_in": "r²SCAN+rVV10", "starting_structure": "a calculated one, made by putting other elements into a structure from the Materials Project or the Crystallography Open Database and relaxing it with the learned potential PET-OMat", "slab": {"atoms": 36, "thickness_A": 17.3, "surface_cell": {"a": 7.82, "b": 9.02, "gamma": 106.7}}}, "values": {"mean_surface_energy_J_per_m2": null, "ionisation_energy_eV": null, "electron_affinity_eV": null}, "ground_state": {"method": "r²SCAN+rVV10", "program": "dft", "energy_above_hull_meV_per_atom": 21, "magnetic_order": "antiferromagnetic"}, "notes_on_the_results": {"notes": ["As cut, the slab seems to have an electric field inside, from a polar cut or from charge that passes between its sides, and it wasn't relaxed. Another termination of this face needn't have one. Such a field tilts a slab's levels, and makes its energy depend on its thickness. So its figures are unreliable, and none is given as a value."], "on_the_method": {"known_error": "None applies, since it gives no value."}}, "run_times": {"this_property": ["The learned potential PET-OMat, first guess at the structure, which DFT may not use (12 atoms): 10 s on 4 vCPUs (AMD EPYC).", "The learned potential PET-OMat, screening and relaxations of candidate slabs, 5 runs (at most 96 atoms): from 45 s (1 face) to 6.8 min (15 faces) on 16 vCPUs, summing to 12 min.", "r²SCAN+rVV10 relaxation in a fixed cell, 2 runs (4 k-points, spin-polarised, cell with vacuum): 2.3 min (60 atoms, 6 steps) and 8.9 min (96 atoms, 7 steps) on 16 vCPUs (AMD EPYC).", "r²SCAN+rVV10 single point, 30 runs (spin-polarised): from 15 s (12 atoms, 80 k-points) to 13 min (72 atoms, 36 k-points, cell with vacuum) on 16 vCPUs, summing to 87 min.", "r²SCAN+rVV10 single point with band energies, 3 runs (spin-polarised): from 10 s (12 atoms, 24 k-points, bands at 1 k-point) to 12 min (96 atoms, 10 k-points, bands at 11 k-points, cell with vacuum) on 16 vCPUs (AMD EPYC), summing to 13 min.", "HSE06 single point with band energies (12 atoms, 24 k-points, bands at 3 k-points, spin-polarised): 64 s on 16 vCPUs (AMD EPYC).", "PBEsol+U single point (12 atoms, 8 k-points, spin-polarised): 11 s on 4 vCPUs (AMD EPYC).", "HSE06 single point (12 atoms, 24 k-points, spin-polarised): 8.5 min on 16 vCPUs (AMD EPYC).", "HSE06 single point (60 atoms, 3 k-points, spin-polarised, cell with vacuum): 8.8 min on 16 vCPUs (AMD EPYC).", "Together these used 37 vCPU-hours.", "These runs were for 9 cuts of its faces together."]}}